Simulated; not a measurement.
{"formula": "NiSc2N2", "space_group": "I4/mmm", "property": "plasma frequency and Fermi velocity", "method": {"name": "r²SCAN", "program": "The DFT code and BoltzTraP2 26.3.1", "known_error": "In our tests on 28 metals, its plasma frequencies missed the measured ones by 13% in the median and were mostly too high, most of all in the magnets Fe and FeSn, at 1.7 and 2.6 times the measured."}, "notes": ["BoltzTraP2 interpolated the bands from 302 irreducible k-points. The sums over the Fermi surface are at 300 K, without spin–orbit coupling. The plasma frequency is Drude's, unscreened. All electrons are taken to have one mean free path λ, which isn't calculated. Correlations that make electrons heavier are left out."], "structure": {"cell": {"a": 3.159, "c": 11.732}, "sites": [["Ni", "2a", 0, 0, 0], ["Sc", "4e", 0, 0, 0.3438], ["N", "4e", 0, 0, 0.1598]], "relaxed_in": "r²SCAN", "starting_structure": "a calculated one from the Alexandria database"}, "values": {"plasma_frequency_eV": 2.45, "rms_fermi_velocity_1e5_m_per_s": 4.26, "resistivity_times_mean_free_path_1e-16_ohm_m2": 36.8, "lowest_plasma_frequency_eV": 1.59, "highest_plasma_frequency_eV": 2.78, "resistivity_times_mean_free_path_along_best_axis_1e-16_ohm_m2": 29.3, "resistivity_times_mean_free_path_along_worst_axis_1e-16_ohm_m2": 74.6}, "ground_state": {"method": "r²SCAN", "program": "dft", "energy_above_hull_meV_per_atom": 135, "magnetic_order": "none"}, "notes_on_the_results": {"notes": ["The plasma frequency is 2.78 eV in the ab plane and 1.59 along c, with a root mean square of 2.45. On their own k-mesh, these sums have 0.15 states per eV and atom at the Fermi level.", "The resistivity times λ is 29.3 × 10⁻¹⁶ Ω m² in the ab plane and 74.6 along c, with a harmonic mean of 36.8."]}, "run_times": {"this_property": ["r²SCAN single point with band energies, 3 runs (5 atoms, 800 k-points): from 8 s (bands at 157 k-points) to 10 s (bands at 302 k-points) on 4 vCPUs (AMD EPYC), summing to 26 s.", "BoltzTraP2, band interpolation and Boltzmann transport, 2 runs (5 atoms, 3 bands): 4 s (157 irreducible k-points) and 4 s (302 irreducible k-points) on 4 vCPUs (Intel Xeon).", "Together these used 2.3 vCPU-minutes."]}}